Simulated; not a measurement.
{"formula": "HfMo2O8", "space_group": "P-31c", "property": "point defect", "of": {"defect": "O vacancy", "site": ["O", "12i", 0.1634, 0.4966, 0.1307]}, "method": {"name": "r²SCAN+rVV10 supercell at one k-point, searched from several starting structures in PBEsol, corrected for its size, and set against HSE06's band edges", "program": "VASP 6.6.1, with our DFT code for the band edges and the permittivity, and pydefect 0.10.1 for the correction", "known_error": "Seven anion vacancies' levels were 0.6 eV from measured ones on average; formation energies were 0.5 eV off for Schottky and Frenkel pairs, nearly all in halides, and a like calculation of neutral oxygen vacancies was 0.8 eV off."}, "notes": ["In such a compound of Mo, HSE06's gap may be too wide as well as too narrow, and the levels' depths err with it. The edges' error also passes into the formation energies of charged states, and of those with a shallow or localised carrier.", "The remaining notes are on the crystal's structure and ground state.", "A real form can lie above another if it is made at high pressure or temperature. DFT can also misrank two forms, as r²SCAN puts rutile above anatase, and hcp Co above bcc.", "In a wide-gap oxide of Ti, V, Nb, Ta, Mo or W, the gap in r²SCAN+rVV10 is typically 0 to 15% below the measured edge of absorption, by our tests."], "caution": "Some of these results are doubtful; see the notes after them.", "structure": {"cell": {"a": 10.069, "c": 11.401}, "sites": [["Hf", "2b", 0, 0, 0], ["Hf", "4f", "1/3", "2/3", 0.0296], ["Mo", "12i", 0.0166, 0.3429, 0.6529], ["O", "12i", 0.0052, 0.1693, 0.1047], ["O", "12i", 0.0514, 0.3643, 0.8001], ["O", "12i", 0.1634, 0.4966, 0.1307], ["O", "12i", 0.1618, 0.5008, 0.5721]], "relaxed_in": "r²SCAN+rVV10", "starting_structure": "a calculated one from the Materials Project"}, "values": {"host_band_gap_eV": 4.67, "stable_charges": [2, 1, 0], "further_charges_may_be_stable": true, "transition_levels": [{"charges": "+2/+1", "above_valence_band_eV": 3.16, "below_conduction_band_eV": 1.51, "kind": "electron localised at the defect"}, {"charges": "+1/0", "above_valence_band_eV": null, "below_conduction_band_eV": null}], "formation_energy_with_fermi_level_at_valence_band_top_eV": {"+2": -4.12, "+1": -0.96, "0": null}, "formation_energy_with_fermi_level_in_mid_gap_eV": 0.54, "growth_for_these_energies": {"favours_the_defect": "most", "chemical_potentials_from_elements_at_0_K_eV": {"O": -1.66}, "in_equilibrium_with": ["the phases into which the crystal would decompose, in its place", "solid MoO₃", "solid Mo₈O₂₃ from the Materials Project"]}, "opposite_growth": {"chemical_potentials_from_elements_at_0_K_eV": {"O": -1.1}, "in_equilibrium_with": ["the phases into which the crystal would decompose, in its place", "O₂ gas at 1000 K and 1 bar"], "adds_to_formation_energy_eV": 0.56}, "unpaired_electrons": {"+2": 0, "+1": 1}, "capture_of_a_carrier": {"charge_before": 1, "captures": "hole", "zero_phonon_line_eV": 3.16, "relaxation_energy_eV": 1.26, "mean_phonon_energy_meV": 85, "huang_rhys_factor": 14.9, "classical_barrier_to_nonradiative_capture_eV": 0.71, "emission_peak_if_radiative_eV": 1.9, "emission_width_at_300_K_eV": 0.8}}, "ground_state": {"method": "r²SCAN+rVV10", "program": "our DFT code", "energy_above_hull_meV_per_atom": 22, "magnetic_order": "none"}, "notes_on_the_results": {"notes": ["Charges from +2 to 0 were calculated, in a supercell of 66 atoms whose images lie 10.1 Å apart. There, at one mean-value k-point, away from Γ, VASP relaxed eight defect structures with PBEsol, and then, with r²SCAN+rVV10, the best at each charge that the defect held. A relaxation stops, often at its first step in the second functional, once it is predicted to gain under 4 meV more in the first or 8 meV in the second, and that gain is counted. One that runs out of steps may have up to 50 meV left. The size correction (after Kumagai and Oba) uses a static permittivity of 7.2 to 13.3 by axis. Of two sites it is on the one that is lowest at a charge of +2, by 0.86 eV in PBEsol. Its other charges were started only there, and on another site its levels may differ. Of the four sites that O has, only three were calculated.", "Aligned by the mean electrostatic potential, HSE06's valence-band top lies 0.67 eV below r²SCAN+rVV10's, and its conduction-band bottom 0.38 eV above r²SCAN+rVV10's, whose gap is 3.62 eV with the supercell's settings. These values leave out spin–orbit coupling, which narrows the ground state's gap by 0.07 eV. Unless it is said below, a deep level stays put while those edges move, so its depth changes by that edge's shift.", "At the level (+2/+1) the electron is localised on a single Mo (one with 4 O neighbours). Its energy is taken from the orbital that it fills, in the distorted cell with that orbital empty, since r²SCAN would spread it out, and moves with the conduction-band bottom from r²SCAN to HSE06. The level (+1/0) isn't given: a further electron may well be held like the one before it, but this method can't show how deeply. It isn't known whether the defect can turn negative.", "At a charge of +2, its nearest Mo (at first 1.78 Å away) moves about 0.85 Å outwards, and its nearest Hf (at first 2.06 Å away) moves about 0.3 Å outwards. At a charge of +1 the defect has the localised electron. 64% of its orbital is on one Mo, with 11% on one O nearby. The Mo's 4 bonds to O, of 1.73 to 1.86 Å, lengthen by between 0.03 and 0.09 Å.", "At a charge of 0 it or the atoms near it can rearrange, but the best such structure that was found misses being stable by 0.24 eV where it comes nearest: its nearest Mo (at first 1.78 Å away) moves about 0.3 Å inwards, and its nearest Hf (at first 2.06 Å away) moves about 0.05 Å inwards.", "These energies put the crystal 19 meV per atom above its competing phases of other formulas, which is within the functional's error, so it is taken as level with them, which narrows the chemical potentials' range or fixes them.", "At a charge of +1 the defect can capture a hole from the valence-band top, which frees 3.16 eV. The atoms then move, by 3.0 amu^½ Å in mass-weighted distance, and give 1.26 eV to phonons, so the emission peaks at 1.90 eV. Of that relaxation, 0.51 eV is the correction for the cell's size, mostly for the ions' polarisation beyond it. The motion and its forces are only those within the cell. By the forces that set off that motion, the phonons' mean energy is 85 meV, and so the Huang–Rhys factor is 15. That makes the band 0.77 eV wide at half its height in the cold, and 0.80 eV at 300 K. The two states' parabolas cross 0.71 eV up, which is the classical barrier to capture without light. Any error in HSE06's gap passes into these energies. Stiff modes rule the phonons' mean energy, so the Huang–Rhys factor is a lower bound. The hole is taken from its band's edge, though by this method it first traps itself in this crystal, by 0.95 eV, which would lower the zero-phonon line by as much. In our tests in GaN, this method's emission peaks were 0.15 to 0.9 eV too low.", "It didn't settle on every site, so a lower one may have been missed.", "These further numbers aren't settled. By r²SCAN+rVV10's own states, at +2, +1 and 0, without the trapped one, (+1/0) lies 0.44 eV below the conduction-band bottom.", "By this method an electron also traps itself in the perfect crystal, by 0.38 eV, so no more than the rest of its depth binds it to the defect.", "These numbers aren't settled, and are only for information. With the Fermi level at the valence-band top, the formation energy came out at 3.58 eV or less at a charge of 0. A bound isn't a run's energy, but that of the next charge with a weakly bound carrier added.", "O₂ is taken as no richer than at 1000 K and 1 bar, and all else is at 0 K. With the Fermi level less than 2.06 eV above the valence-band top its energy is below zero, so it would form until it had pushed the Fermi level back.", "The remaining notes are on the crystal's structure and ground state.", "The crystal lies 22 meV per atom above another structure of this formula, one from the Materials Project in space group C2/c."]}, "run_times": {"this_property": ["Our DFT code, r²SCAN single point (66 atoms, 12 k-points): 25 s on 4 vCPUs (AMD EPYC).", "Our DFT code, r²SCAN single point (66 atoms, 4×4×4 k-mesh): 26 s on 16 vCPUs (AMD EPYC).", "Our DFT code, r²SCAN single point with band energies, 3 runs (66 atoms): from 20 s (12 k-points, bands at 10 k-points) to 33 s (12 k-points, bands at 13 k-points) on 16 vCPUs (AMD EPYC), summing to 75 s.", "Our DFT code, HSE06 single point with band energies (66 atoms, 2×2×2 k-mesh, bands at 1 k-point): 5.0 min on 32 vCPUs (AMD EPYC).", "Our DFT code, r²SCAN DFPT Γ-point phonons, permittivity and Born charges with their ground state (66 atoms, 12 k-points, further k-points of its own for the field's response): 7.9 min on 16 vCPUs (AMD EPYC).", "pydefect, finite-size charge corrections, 14 runs: 2 to 5 s each on 4 vCPUs, summing to 37 s.", "Its runs, timed or not, include those on the perfect crystal, and any on an element, but not those behind its hull of competing phases."]}}